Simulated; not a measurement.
{"formula": "MnPd7As2Te2", "space_group": "I4/mmm", "property": "Bader charges", "method": {"name": "r²SCAN, with Bader's analysis of the density", "program": "our DFT code", "known_error": "In our tests on over 100 crystals, our DFT code's and VASP's mean charges of an element differed by 0.01 e in the median, and by about 0.3 e at most, in perchlorates, where our DFT code's match a calculation with all the electrons."}, "notes": ["Sites are numbered by element in the order of the structure's list, and are given only where an element's atoms differ by 0.05 e or more.", "A Bader charge is not an oxidation state: in a salt it's usually smaller, and in an alloy it also counts how the atoms share the space.", "Our own script averages the atoms' charges, and gives any maximum of the density on a bond between two like atoms of a non-metal or metalloid to those atoms.", "Electrons between the atoms, as in an electride, count as an atom's unless the density has a maximum there.", "The values leave out spin–orbit coupling.", "The remaining notes are on the crystal's structure and ground state.", "r²SCAN can give a metal moments that are too large, or that the real one lacks, and can choose the wrong order."], "caution": "The crystal's structure or ground state is in some doubt; see the notes after the results.", "structure": {"cell": {"a": 3.934, "c": 29.289}, "sites": [["Mn", "2a", 0, 0, 0], ["Pd", "2b", 0, 0, 0.5], ["Pd", "4e", 0, 0, 0.2997], ["Pd", "8g", 0, 0.5, 0.0676], ["As", "4e", 0, 0, 0.3829], ["Te", "4e", 0, 0, 0.2073]], "relaxed_in": "r²SCAN", "starting_structure": "a calculated one from the Alexandria database"}, "values": {"mean_charges_e": {"Mn": 0.96, "Pd": -0.22, "As": 0.19, "Te": 0.11}, "charges_of_unlike_sites_e": {"Pd1": -0.41, "Pd2": -0.12, "Pd3": -0.23}, "mean_basin_volumes_Å3": {"Mn": 11.1, "Pd": 17.6, "As": 19.5, "Te": 26.7}}, "ground_state": {"method": "r²SCAN", "program": "our DFT code", "energy_above_hull_meV_per_atom": 45, "magnetic_order": "ferromagnetic", "kind_of_order_is_decided_in_this_method": false}, "notes_on_the_results": {"notes": ["The remaining notes are on the crystal's structure and ground state.", "The magnetic order is undecided, since the lowest states are too close to rank with confidence."]}, "run_times": {"this_property": ["Our DFT code, r²SCAN single point with Bader charges (12 atoms, 400 k-points, spin-polarised): 29 s on 16 vCPUs (AMD EPYC)."]}}